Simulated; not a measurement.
{"formula": "C13H18O3", "space_group": "P2_1", "property": "electric field gradients and quadrupole couplings", "method": {"name": "r²SCAN+rVV10", "program": "dft", "known_error": "In our tests on 74 crystals, 83 quadrupole couplings of various elements lay typically 10% from the measured ones, and within 25% four times in five, though small ones can be far off."}, "notes": ["The gradients are for atoms at rest. Vzz is the tensor's principal value of largest size. A coupling is the size of eQVzz/h, for the isotope's tabulated quadrupole moment Q (Stone, IAEA, INDC(NDS)-0833, 2021). A site's number counts its element's sites in the structure's order.", "Our tests had no ²H. Where water or a CH₃, NH₃ or NH₄ group turns, a measured coupling is an average, and can be far smaller.", "The remaining notes are on the crystal's structure and ground state.", "In a crystal of molecules, the gap in r²SCAN+rVV10 was typically 35 to 45% narrower than by G₀W₀ in our tests."], "caution": "Some of these results are doubtful; see the notes after them.", "values": {"sites": {"C1": {"Vzz_1e21_V_per_m2": 3.34, "asymmetry": 0.22}, "C2": {"Vzz_1e21_V_per_m2": 2.98, "asymmetry": 0.24}, "C3": {"Vzz_1e21_V_per_m2": 2.63, "asymmetry": 0.22}, "C4": {"Vzz_1e21_V_per_m2": 2.88, "asymmetry": 0.08}, "C5": {"Vzz_1e21_V_per_m2": 0.5, "asymmetry": 0.84}, "C6": {"Vzz_1e21_V_per_m2": 0.34, "asymmetry": 0.27}, "C7": {"Vzz_1e21_V_per_m2": 4.28, "asymmetry": 0.04}, "C8": {"Vzz_1e21_V_per_m2": 2.89, "asymmetry": 0.17}, "C9": {"Vzz_1e21_V_per_m2": -0.63, "asymmetry": 0.63}, "C10": {"Vzz_1e21_V_per_m2": -3.88, "asymmetry": 0.73}, "C11": {"Vzz_1e21_V_per_m2": 2.93, "asymmetry": 0.2}, "C12": {"Vzz_1e21_V_per_m2": 2.77, "asymmetry": 0.19}, "C13": {"Vzz_1e21_V_per_m2": 4.36, "asymmetry": 0.22}, "H1": {"Vzz_1e21_V_per_m2": 3.45, "asymmetry": 0.14, "isotope": "2H", "quadrupole_coupling_size_MHz": 0.238, "highest_NQR_line_MHz": 0.187}, "H2": {"Vzz_1e21_V_per_m2": 2.61, "asymmetry": 0.04, "isotope": "2H", "quadrupole_coupling_size_MHz": 0.18, "highest_NQR_line_MHz": 0.137}, "H3": {"Vzz_1e21_V_per_m2": 2.78, "asymmetry": 0.06, "isotope": "2H", "quadrupole_coupling_size_MHz": 0.192, "highest_NQR_line_MHz": 0.147}, "H4": {"Vzz_1e21_V_per_m2": 2.63, "asymmetry": 0.03, "isotope": "2H", "quadrupole_coupling_size_MHz": 0.182, "highest_NQR_line_MHz": 0.137}, "H5": {"Vzz_1e21_V_per_m2": 2.77, "asymmetry": 0.09, "isotope": "2H", "quadrupole_coupling_size_MHz": 0.191, "highest_NQR_line_MHz": 0.147}, "H6": {"Vzz_1e21_V_per_m2": 2.67, "asymmetry": 0.03, "isotope": "2H", "quadrupole_coupling_size_MHz": 0.184, "highest_NQR_line_MHz": 0.14}, "H7": {"Vzz_1e21_V_per_m2": 2.75, "asymmetry": 0.04, "isotope": "2H", "quadrupole_coupling_size_MHz": 0.19, "highest_NQR_line_MHz": 0.144}, "H8": {"Vzz_1e21_V_per_m2": 2.65, "asymmetry": 0.09, "isotope": "2H", "quadrupole_coupling_size_MHz": 0.183, "highest_NQR_line_MHz": 0.142}, "H9": {"Vzz_1e21_V_per_m2": 2.72, "asymmetry": 0.02, "isotope": "2H", "quadrupole_coupling_size_MHz": 0.188, "highest_NQR_line_MHz": 0.142}, "H10": {"Vzz_1e21_V_per_m2": 2.51, "asymmetry": 0.04, "isotope": "2H", "quadrupole_coupling_size_MHz": 0.174, "highest_NQR_line_MHz": 0.132}, "H11": {"Vzz_1e21_V_per_m2": 2.78, "asymmetry": 0.07, "isotope": "2H", "quadrupole_coupling_size_MHz": 0.192, "highest_NQR_line_MHz": 0.147}, "H12": {"Vzz_1e21_V_per_m2": 2.74, "asymmetry": 0.07, "isotope": "2H", "quadrupole_coupling_size_MHz": 0.189, "highest_NQR_line_MHz": 0.145}, "H13": {"Vzz_1e21_V_per_m2": 2.61, "asymmetry": 0.09, "isotope": "2H", "quadrupole_coupling_size_MHz": 0.181, "highest_NQR_line_MHz": 0.14}, "H14": {"Vzz_1e21_V_per_m2": 2.89, "asymmetry": 0.06, "isotope": "2H", "quadrupole_coupling_size_MHz": 0.2, "highest_NQR_line_MHz": 0.153}, "H15": {"Vzz_1e21_V_per_m2": 2.77, "asymmetry": 0.02, "isotope": "2H", "quadrupole_coupling_size_MHz": 0.192, "highest_NQR_line_MHz": 0.145}, "H16": {"Vzz_1e21_V_per_m2": 2.7, "asymmetry": 0.1, "isotope": "2H", "quadrupole_coupling_size_MHz": 0.187, "highest_NQR_line_MHz": 0.145}, "H17": {"Vzz_1e21_V_per_m2": 2.69, "asymmetry": 0.09, "isotope": "2H", "quadrupole_coupling_size_MHz": 0.186, "highest_NQR_line_MHz": 0.144}, "H18": {"Vzz_1e21_V_per_m2": 2.9, "asymmetry": 0.07, "isotope": "2H", "quadrupole_coupling_size_MHz": 0.2, "highest_NQR_line_MHz": 0.154}, "O1": {"Vzz_1e21_V_per_m2": -16.3, "asymmetry": 0.97, "Vzz_axis": "at 89° to the line to its nearest atom, an H", "isotope": "17O", "quadrupole_coupling_size_MHz": 10.1, "highest_NQR_line_MHz": 2.69}, "O2": {"Vzz_1e21_V_per_m2": -17.4, "asymmetry": 0.98, "isotope": "17O", "quadrupole_coupling_size_MHz": 10.8, "highest_NQR_line_MHz": 2.86}, "O3": {"Vzz_1e21_V_per_m2": -18.0, "asymmetry": 0.98, "isotope": "17O", "quadrupole_coupling_size_MHz": 11.1, "highest_NQR_line_MHz": 2.96}}}, "structure": {"cell": {"a": 7.696, "b": 7.629, "c": 9.487, "beta": 97.15}, "sites": [["C", "2a", 0.0072, 0.0012, 0.3614], ["C", "2a", 0.0177, 0.3514, 0.8797], ["C", "2a", 0.0953, 0.4479, 0.7786], ["C", "2a", 0.1185, 0.3065, 0.0074], ["C", "2a", 0.1688, 0.7882, 0.1498], ["C", "2a", 0.1684, 0.886, 0.3992], ["C", "2a", 0.2495, 0.9945, 0.7793], ["C", "2a", 0.2702, 0.5, 0.8082], ["C", "2a", 0.2742, 0.8828, 0.2735], ["C", "2a", 0.2764, 0.9474, 0.5353], ["C", "2a", 0.2931, 0.3557, 0.0347], ["C", "2a", 0.3695, 0.4543, 0.9352], ["C", "2a", 0.4142, 0.4285, 0.4153], ["H", "2a", 0.0282, 0.7593, 0.6482], ["H", "2a", 0.0786, 0.4907, 0.5549], ["H", "2a", 0.0599, 0.2306, 0.0861], ["H", "2a", 0.1237, 0.7522, 0.4184], ["H", "2a", 0.1493, 0.9938, 0.8508], ["H", "2a", 0.1661, 0.6474, 0.1739], ["H", "2a", 0.2324, 0.7973, 0.0531], ["H", "2a", 0.3013, 0.1276, 0.7733], ["H", "2a", 0.302, 0.0178, 0.2439], ["H", "2a", 0.3211, 0.0832, 0.5262], ["H", "2a", 0.3286, 0.5774, 0.7301], ["H", "2a", 0.3548, 0.9043, 0.8186], ["H", "2a", 0.3113, 0.3319, 0.3888], ["H", "2a", 0.3687, 0.3179, 0.1342], ["H", "2a", 0.3999, 0.8176, 0.3023], ["H", "2a", 0.3943, 0.4956, 0.5139], ["H", "2a", 0.4092, 0.5266, 0.3306], ["H", "2a", 0.5052, 0.4954, 0.9562], ["O", "2a", 0.0697, 0.177, 0.3548], ["O", "2a", 0.1666, 0.9392, 0.6441], ["O", "2a", 0.4227, 0.8373, 0.5695]], "relaxed_in": "r²SCAN+rVV10", "starting_structure": "a measured one from the Crystallography Open Database"}, "ground_state": {"method": "r²SCAN+rVV10", "program": "dft", "energy_above_hull_meV_per_atom": 161, "magnetic_order": "none"}, "notes_on_the_results": {"notes": ["By Löwdin's projections, O1's p orbital along the axis of Vzz holds 1.92 electrons, and the two across it 1.50 each on average; O2's p orbital along the axis of Vzz holds 1.87 electrons, and the two across it 1.43 each on average; O3's p orbital along the axis of Vzz holds 1.87 electrons, and the two across it 1.44 each on average. These counts move charge from anions to cations, so they compare only between sites with like neighbours, and to about 0.03 electron. In our tests such counts followed large changes of a gradient, but not always those of about 10%.", "Where the asymmetry is near 1, Vzz's sign and axis say little.", "The remaining notes are on the crystal's structure and ground state.", "Its volume ends 9% smaller than in the measured structure from which it began. The calculation leaves out thermal and zero-point expansion."]}, "run_times": {"this_property": ["r²SCAN+rVV10 single point with electric field gradients (68 atoms, 72 k-points): 21 s on 16 vCPUs (AMD EPYC).", "r²SCAN+rVV10 single point (68 atoms, 72 k-points): 38 s on 16 vCPUs (AMD EPYC).", "Together these used 16 vCPU-minutes."]}}